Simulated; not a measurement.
{"material": "amorphous Sn₅₁Zn₃₅In₁₄ oxide", "nominal_atomic_percent": {"In": 5.43, "O": 61.24, "Sn": 19.77, "Zn": 13.57}, "how_its_cells_were_made": "The learned potential PET-MAD-S 1.6 cooled 6 melts of about 102 atoms (starting temperature 3300 to 3700 K) at 73 to 82 K/ps, with its pressure corrected to DFT's, to 45% of their starting temperature, and then to 300 K in a few ps. VASP, in r²SCAN+rVV10 without spin, then relaxed each glass's atoms and volume at 0 K. Springs kept the hot anions from pairing. So fast a quench leaves more disorder than a real glass has, and the composition may really crystallise or unmix.", "cell": "Number 4 of 6. One cell's values scatter about the glass's.", "atoms_in_the_cell": {"In": 6, "O": 63, "Sn": 20, "Zn": 14}, "structure": {"method": "A learned potential's quench, last relaxed in r²SCAN+rVV10 by our DFT code.", "cubic_cell_side_angstrom": 10.923, "positions_angstrom": {"In": [[9.85, 1.85, 6.53], [3.26, 9.54, 7.78], [9.52, 10.27, 3.71], [7.88, 4.5, 6.93], [2.49, 3.99, 9.28], [9.11, 8.76, 7.39]], "O": [[0.95, 5.74, 5.15], [5.67, 7.24, 10.45], [8.5, 9.24, 5.45], [9.84, 1.26, 4.59], [8.3, 6.88, 0.98], [0.94, 2.63, 5.93], [7.36, 8.78, 3.08], [4.28, 4.43, 10.26], [1.96, 3.68, 3.47], [2.32, 1.12, 4.21], [0.45, 9.64, 4.36], [9.66, 7.11, 3.58], [5.02, 8.49, 7.26], [2.44, 2.06, 8.33], [7.59, 5.52, 3.35], [3.9, 10.77, 10.06], [3.94, 2.74, 5.49], [8.62, 10.9, 10.69], [6.04, 1.57, 0.2], [10.36, 2.17, 8.59], [0.31, 1.2, 2.28], [3.22, 7.94, 0.73], [2.17, 8.57, 9.18], [2.85, 7.67, 3.8], [9.6, 10.77, 7.82], [5.53, 9.71, 1.57], [0.8, 6.32, 2.15], [7.91, 2.23, 7.35], [0.0, 7.85, 7.44], [6.67, 0.03, 8.46], [8.66, 6.37, 5.95], [6.86, 4.76, 0.08], [1.52, 10.75, 7.04], [3.17, 2.03, 1.33], [5.25, 3.63, 3.01], [2.12, 5.93, 10.26], [9.66, 3.95, 6.03], [6.7, 0.92, 4.99], [6.14, 5.36, 7.86], [0.94, 0.05, 10.49], [10.68, 7.91, 10.54], [8.67, 5.07, 8.83], [6.05, 6.98, 5.04], [10.2, 9.35, 1.87], [7.77, 7.93, 8.75], [4.72, 9.34, 4.24], [4.21, 0.36, 6.97], [6.35, 4.09, 5.44], [5.22, 6.82, 2.25], [0.47, 5.05, 8.48], [0.98, 3.31, 10.67], [5.03, 1.01, 2.89], [3.03, 4.78, 7.42], [8.49, 2.58, 10.34], [2.56, 8.05, 6.45], [5.33, 2.72, 8.21], [2.86, 10.23, 1.83], [10.16, 4.06, 3.24], [9.96, 4.88, 0.53], [3.91, 5.6, 4.93], [7.93, 0.3, 2.63], [3.12, 5.17, 1.84], [7.83, 2.97, 2.26]], "Sn": [[4.46, 0.5, 0.97], [5.61, 5.41, 3.78], [8.24, 4.81, 1.55], [9.96, 5.4, 4.67], [3.96, 8.59, 2.43], [7.09, 6.16, 9.5], [7.9, 7.55, 4.52], [8.38, 1.0, 8.94], [4.24, 7.74, 5.51], [10.18, 7.41, 1.56], [2.21, 5.77, 3.56], [4.77, 4.12, 6.79], [7.89, 1.42, 1.01], [4.04, 6.16, 0.33], [10.09, 3.87, 9.68], [3.62, 2.49, 3.32], [0.89, 7.06, 9.08], [2.58, 1.41, 6.27], [0.35, 2.46, 3.82], [6.27, 10.47, 3.58]], "Zn": [[4.24, 1.25, 8.81], [0.93, 8.89, 5.97], [1.48, 10.6, 3.11], [6.17, 1.06, 6.82], [6.76, 2.57, 3.95], [2.35, 9.55, 10.82], [1.21, 4.51, 6.65], [0.86, 0.73, 8.69], [10.3, 9.95, 0.04], [6.27, 9.1, 8.51], [1.33, 1.62, 0.7], [5.83, 3.3, 10.15], [1.23, 4.87, 0.94], [6.68, 7.96, 1.31]]}}, "density": {"method": "The volume that VASP's r²SCAN+rVV10 gave after the learned potential's quench.", "known_error": "It was 4% from the measured density (root mean square) in 45 oxide glasses and dense films.", "g_per_cm3": 6.35}, "thermal_conductivity": {"method": "Calculated by the harmonic theory of Allen and Feldman, in r²SCAN+rVV10 without spin, by our plane-wave PAW DFT code. That relaxed the cell's atoms again at its volume, to 0.003 eV/Å, and found its force constants by perturbation theory, at 500 eV and Γ. They were interpolated to 4×4×4 wavevectors, with the long-ranged forces of the Born charges. A mode's diffusivity sums its couplings to the others by the heat flux, and we gave that sum's delta function a Gaussian's standard deviation of 0.99 meV, which is four spacings of the lower half of the modes. The modes have Bose–Einstein statistics, and the structure is frozen at every temperature. Anharmonicity, the long free paths of sound waves, any electrons' heat and a film's interfaces are left out.", "known_error": "It usually reads low, and it failed its check on films. For about 55 bulk oxide glasses at room temperature, it gave a median 0.8 of the measured value, and 0.65 to 1.1 for eight in ten. About a quarter of those were measured as diffusivities, which we multiplied by our own heat capacities. For 19 oxide and nitride films the median was 0.8 too, but that range was 0.5 to 1.6, and it predicted the changes between one laboratory's films no better than assuming none. In–Zn and In–Ga–Zn oxides read 0.45 to 0.75, and no oxide of Hf or Zr could be checked. Other temperatures are nearly unchecked, and the cold values can be much lower still, as Si₃N₄'s was at 100 K.", "at_300_k_w_per_m_k": 0.77, "along_x_y_and_z_at_300_k_w_per_m_k": [0.759, 0.77, 0.78], "by_temperature_w_per_m_k": {"100 K": 0.431, "150 K": 0.564, "200 K": 0.658, "250 K": 0.724, "300 K": 0.77, "400 K": 0.826, "500 K": 0.857, "600 K": 0.876}}, "dielectric_response": {"method": "Perturbation theory in r²SCAN+rVV10 by our DFT code, on a shifted 2×2×2 mesh, with the ions' part from the harmonic modes at Γ. One soft mode can dominate that part in a cell.", "known_error": "These weren't themselves checked against measurements. In 356 oxide cells both constants were a median 2% above those of a method in VASP, whose static constant erred by about 25% against measured oxides. That one was 1.6 to 1.8 times too high for five of nine films with much La or Zr, and only 0.4 to 0.6 of the four highest measured constants, those of Nb₂O₅, SrTa₂O₆, LaLuO₃ and a bismuth borate.", "electronic_dielectric_constant": 4.29, "static_dielectric_constant": 14.6, "mean_born_charges_e": {"In": 3.29, "O": -2.07, "Sn": 4.01, "Zn": 2.19}}, "run_times": ["r²SCAN+rVV10 relaxation, perturbation theory with a field and Allen–Feldman sums in our DFT code (103 atoms): 691 s on 16 vCPUs (AMD EPYC)."]}